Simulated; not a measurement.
{"material": "amorphous SiO₂/largely crystalline HfO₂ with an oxide layer of 75% Lu and 25% Al", "family": "dipole layers between amorphous silica and largely crystalline hafnia", "design": {"dopant": "Al", "codopant": "Lu", "share": 75}, "added_cations_1e14_per_cm2": {"Al": 1.81, "Lu": 5.44}, "method": "Learned potentials made this structure. NEP89 quenched the two films, and PET-MAD relaxed them, and then, with every mass set to 25 u, melted the middle of the stack at 5000 K, held it at 3200 K for 4.5 ps, cooled it to 1400 K in 9 ps and then to 100 K, and relaxed it. r²SCAN at 500 eV (PAW, Γ point, dipole correction) then relaxed it for up to 12 steps, towards 0.12 eV/Å. Atoms tagged 0 stayed where the potentials put them, and those tagged 2 moved as one body. The undoped stacks' and crystalline oxides' values were calculated beforehand in the DFT code, with the same PAW files. A threshold shift is the vacuum step of a blank, which is the same stack with a layer of HfO₂, less this stack's.", "check_against_measurements": "This method missed its check: for six elements, differences between mean shifts were 0.32 V off, where 0.25 was allowed and predicting no change gives 0.44. That supports a large change's direction, and not its size. The other quantities are unchecked. Measured with Al alone, in other stacks: +40 mV for each 10¹⁴/cm² (Suarez-Segovia et al., IEEE Electron Device Letters), and +0.12 V for 0.56 nm of its oxide (Zheng et al., IEEE Transactions on Electron Devices, 2022). No measured shift was compared for Lu.", "limits": "There is no silicon channel, gate metal or fixed charge, and the layer was put at the interface by hand. The potentials have no explicit long-range electrostatics. PET-MAD's energies favour large dipoles more than r²SCAN's do, so it probably exaggerates differences between layers. The slab's free faces can set its gap. The melt's height is fixed by an assumed volume for each oxide, which the added thickness mostly repeats.", "note": "This is one small glass. Its step scatters from glass to glass by 0.6 to 1.2 V, depending on the layer, so only the mean of many is a prediction. A state's shares are as the DFT code divides it among the atoms, and another division would give other shares.", "zero_of_the_shifts": "The blank only adds HfO₂ to HfO₂, which should shift nothing, yet its vacuum step lies 0.26 ± 0.05 V from that of the stack with no layer, for an unknown cause. So the zero of these shifts is unsure by about that much, and those from the blank were mostly more negative than the measured ones. This layer's mean shift is negative from the blank and positive from the stack with no layer, so the calculation doesn't show which way it moves a threshold.", "threshold_shift_of_all_cells_V": {"mean": -0.116, "standard_error": 0.075, "cells": 128, "mean_from_the_stack_with_no_layer": 0.149}, "r2SCAN": {"vacuum_step_hafnia_less_silica_eV": -1.769, "slab_gap_eV": 4.208, "highest_filled_state_shares": {"O": 0.92, "Si": 0.01, "Hf": 0.01, "Lu": 0.05, "Al": 0.01}, "lowest_empty_state_shares": {"O": 0.41, "Si": 0.0, "Hf": 0.59, "Lu": 0.01, "Al": 0.0}, "threshold_shift_V": 0.073, "largest_force_left_eV_per_angstrom": 0.163, "dopants": {"Al": {"effective_coordination_number": 4.31, "oxygen_bond_angstrom": 1.809, "share_of_its_oxygens_on_Si": 0.22, "share_of_its_oxygens_on_Hf": 0.78}, "Lu": {"effective_coordination_number": 4.7, "oxygen_bond_angstrom": 2.181, "share_of_its_oxygens_on_Si": 0.35, "share_of_its_oxygens_on_Hf": 0.65}}, "Si_O_Si_bridges": 40, "oxygens_on_one_Si": 16, "O_O_bonds": 0}, "structure_from_the_learned_potentials": {"cell_angstrom": [10.5, 10.5, 29.0], "elements": "O O O O O Si Si O O O O O O O Si O O Si O O O Si Si Si Si O O Si O O O Si O Si O O O O O O O Si O O O Si O Si O O Si Si O O Si O Si O O Si Si O O O Si O Si O O Si O Si O O O O Hf Hf O Hf Hf O O O O O O O O Hf O O Hf Hf O Hf O Hf Hf O O O Hf O Hf Hf O Hf O Hf O O O O Hf O Hf Hf O Hf O Hf O Hf O O O O O O O O O O O O O O O Hf Hf Hf O O Lu Lu Al Al Lu Lu O O O O Lu O Lu O O O O O O O", "tags": "00010000110000011110000101110100111110010010011010111110110100111001111021121221221111122221212221111121122211212212122211121112221211222121211211111111111111111111", "positions_angstrom": [[8.595, 2.858, 5.301], [7.49, 2.323, 7.611], [4.572, 2.184, 7.895], [5.833, 8.316, 12.509], [8.938, 7.068, 8.552], [7.246, 3.088, 6.202], [4.482, 1.883, 6.306], [7.182, 4.684, 6.484], [7.638, 3.432, 12.017], [4.376, 2.18, 10.53], [0.291, 10.341, 7.965], [3.583, 8.041, 5.849], [9.866, 8.601, 6.259], [5.073, 6.066, 6.413], [10.054, 2.414, 5.903], [10.104, 2.476, 14.115], [0.45, 6.615, 12.138], [4.669, 3.17, 9.297], [0.312, 3.934, 12.029], [5.875, 2.416, 5.622], [7.478, 7.368, 6.45], [3.532, 6.531, 6.453], [8.811, 2.454, 8.533], [4.583, 0.39, 16.169], [6.568, 6.095, 6.987], [8.749, 3.684, 9.558], [2.025, 8.183, 10.566], [1.074, 9.945, 18.99], [2.935, 6.519, 7.973], [3.725, 4.5, 9.454], [10.207, 0.818, 5.565], [3.209, 9.513, 6.436], [1.972, 2.098, 13.01], [9.815, 10.18, 11.922], [10.322, 1.226, 11.831], [8.446, 10.051, 12.74], [8.947, 1.134, 9.407], [2.65, 5.409, 5.639], [6.499, 6.269, 8.608], [6.176, 3.727, 9.694], [4.184, 0.282, 6.061], [2.167, 3.931, 6.18], [1.214, 5.443, 9.987], [8.343, 9.506, 8.078], [10.048, 2.59, 7.513], [7.677, 6.809, 9.572], [1.719, 8.6, 18.214], [9.527, 10.202, 8.975], [4.948, 1.977, 15.917], [0.786, 3.398, 5.477], [0.426, 2.428, 12.73], [1.429, 8.014, 12.117], [9.82, 9.528, 10.398], [4.574, 8.191, 10.06], [1.238, 5.22, 11.624], [2.064, 4.099, 7.814], [3.192, 8.992, 9.687], [2.495, 7.856, 13.33], [1.741, 9.798, 5.841], [7.519, 4.047, 10.544], [8.673, 8.107, 7.283], [3.147, 9.31, 8.039], [7.854, 5.698, 10.782], [1.782, 4.617, 18.344], [5.841, 8.737, 10.951], [3.262, 2.797, 5.775], [2.335, 5.307, 8.885], [7.221, 8.147, 10.317], [3.213, 10.426, 10.434], [4.464, 0.699, 11.132], [0.462, 9.223, 12.597], [0.245, 10.005, 6.375], [3.867, 2.796, 23.633], [0.496, 0.793, 18.303], [3.938, 6.351, 15.397], [1.426, 2.796, 23.693], [8.518, 1.444, 19.17], [2.575, 4.545, 23.268], [9.075, 8.045, 21.679], [9.685, 3.399, 15.756], [10.486, 6.294, 22.169], [9.116, 9.8, 23.629], [4.169, 0.215, 17.729], [4.926, 6.112, 20.06], [7.593, 6.238, 19.657], [2.458, 10.178, 19.854], [7.627, 3.09, 19.692], [9.115, 2.8, 23.631], [6.674, 2.797, 23.686], [2.574, 1.045, 23.266], [6.355, 1.048, 21.868], [4.615, 7.866, 18.044], [7.821, 4.547, 23.26], [6.68, 2.873, 16.882], [1.425, 9.794, 23.692], [10.488, 2.797, 22.163], [9.078, 1.053, 21.675], [2.783, 4.912, 16.425], [4.009, 1.142, 19.581], [8.684, 2.36, 17.27], [9.718, 5.104, 17.735], [5.043, 3.243, 13.348], [2.574, 8.044, 23.269], [5.02, 9.767, 20.033], [3.432, 4.505, 19.614], [5.236, 6.298, 22.159], [6.35, 4.548, 21.869], [7.822, 8.046, 23.261], [5.885, 9.937, 15.865], [3.612, 1.987, 14.03], [3.827, 1.048, 21.681], [2.719, 5.206, 12.17], [6.674, 6.298, 23.684], [3.868, 9.8, 23.638], [8.739, 8.044, 19.504], [3.826, 8.051, 21.682], [0.85, 6.518, 18.346], [7.824, 1.048, 23.258], [1.103, 1.046, 21.877], [10.49, 9.795, 22.162], [6.999, 4.876, 17.228], [8.86, 4.635, 19.544], [4.862, 2.903, 20.05], [5.237, 2.797, 22.16], [3.346, 0.034, 15.198], [6.565, 5.35, 13.585], [10.224, 2.906, 19.691], [1.101, 4.548, 21.882], [1.427, 6.295, 23.699], [3.87, 6.298, 23.635], [10.413, 9.427, 20.005], [6.675, 9.798, 23.687], [0.952, 3.093, 16.625], [9.766, 7.761, 17.822], [9.072, 4.553, 21.676], [3.823, 4.551, 21.679], [9.116, 6.296, 23.64], [6.589, 1.286, 18.173], [1.103, 8.041, 21.88], [3.432, 8.264, 19.59], [5.236, 9.798, 22.163], [5.912, 6.244, 18.346], [7.455, 2.976, 15.05], [6.352, 8.048, 21.87], [8.559, 6.555, 16.452], [6.977, 9.275, 13.948], [6.74, 3.581, 13.52], [0.992, 2.631, 18.371], [2.766, 8.079, 15.345], [4.283, 5.298, 13.527], [8.112, 7.65, 14.605], [2.448, 6.515, 19.692], [3.079, 3.887, 14.82], [1.556, 6.54, 16.38], [8.467, 6.123, 13.2], [4.357, 4.784, 17.8], [6.165, 9.607, 18.115], [7.954, 9.906, 19.324], [2.559, 2.482, 19.199], [5.819, 10.359, 10.744], [7.196, 7.75, 17.75], [10.185, 6.328, 20.058], [4.434, 0.704, 12.735], [9.326, 5.186, 14.908]]}, "structure_after_r2SCAN": {"cell_angstrom": [10.5, 10.5, 29.0], "elements": "O O O O O Si Si O O O O O O O Si O O Si O O O Si Si Si Si O O Si O O O Si O Si O O O O O O O Si O O O Si O Si O O Si Si O O Si O Si O O Si Si O O O Si O Si O O Si O Si O O O O Hf Hf O Hf Hf O O O O O O O O Hf O O Hf Hf O Hf O Hf Hf O O O Hf O Hf Hf O Hf O Hf O O O O Hf O Hf Hf O Hf O Hf O Hf O O O O O O O O O O O O O O O Hf Hf Hf O O Lu Lu Al Al Lu Lu O O O O Lu O Lu O O O O O O O", "tags": "00010000110000011110000101110100111110010010011010111110110100111001111021121221221111122221212221111121122211212212122211121112221211222121211211111111111111111111", "positions_angstrom": [[8.595, 2.858, 5.301], [7.49, 2.323, 7.611], [4.572, 2.184, 7.895], [5.703, 8.384, 12.399], [8.938, 7.068, 8.552], [7.246, 3.088, 6.202], [4.482, 1.883, 6.306], [7.182, 4.684, 6.484], [7.451, 3.413, 11.908], [4.473, 2.232, 10.524], [0.291, 10.341, 7.965], [3.583, 8.041, 5.849], [9.866, 8.601, 6.259], [5.073, 6.066, 6.413], [10.054, 2.414, 5.903], [10.114, 2.812, 13.876], [0.39, 6.855, 12.028], [4.676, 3.206, 9.259], [0.154, 4.139, 11.747], [5.875, 2.416, 5.622], [7.478, 7.368, 6.45], [3.532, 6.531, 6.453], [8.811, 2.454, 8.533], [4.236, 1.012, 15.84], [6.568, 6.095, 6.987], [8.75, 3.69, 9.538], [2.087, 8.301, 10.577], [0.531, 10.276, 18.61], [2.935, 6.519, 7.973], [3.695, 4.501, 9.478], [10.207, 0.818, 5.565], [3.209, 9.513, 6.436], [1.89, 2.333, 12.423], [9.789, 10.252, 11.882], [10.121, 1.339, 11.756], [8.395, 9.965, 12.618], [8.926, 1.126, 9.391], [2.65, 5.409, 5.639], [6.499, 6.269, 8.608], [6.177, 3.808, 9.543], [4.184, 0.282, 6.061], [2.167, 3.931, 6.18], [1.116, 5.629, 9.83], [8.343, 9.506, 8.078], [10.048, 2.59, 7.513], [7.689, 6.791, 9.547], [1.202, 8.98, 17.778], [9.527, 10.202, 8.975], [4.888, 2.494, 15.64], [0.786, 3.398, 5.477], [0.308, 2.643, 12.433], [1.456, 8.167, 12.114], [9.843, 9.531, 10.39], [4.643, 8.24, 9.911], [1.087, 5.441, 11.465], [2.064, 4.099, 7.814], [3.237, 9.053, 9.669], [2.538, 7.953, 13.319], [1.741, 9.798, 5.841], [7.486, 4.07, 10.466], [8.673, 8.107, 7.283], [3.147, 9.31, 8.039], [7.868, 5.696, 10.736], [1.172, 4.936, 18.166], [5.862, 8.766, 10.841], [3.262, 2.797, 5.775], [2.335, 5.307, 8.885], [7.277, 8.106, 10.38], [3.367, 10.463, 10.458], [4.616, 0.762, 11.12], [0.54, 9.435, 12.582], [0.245, 10.005, 6.375], [3.318, 3.155, 23.269], [-0.102, 1.164, 18.015], [3.811, 6.486, 15.359], [0.876, 3.154, 23.33], [8.235, 1.67, 18.692], [2.025, 4.904, 22.904], [8.526, 8.403, 21.315], [9.422, 3.878, 15.316], [9.937, 6.653, 21.805], [8.566, 10.159, 23.266], [3.831, 0.82, 17.405], [4.364, 6.591, 19.672], [7.035, 6.523, 19.261], [1.91, 10.507, 19.474], [7.117, 3.431, 18.839], [8.566, 3.158, 23.268], [6.124, 3.156, 23.323], [2.024, 1.403, 22.903], [5.805, 1.406, 21.505], [3.963, 8.255, 17.532], [7.271, 4.905, 22.897], [6.558, 3.258, 16.624], [0.876, 10.152, 23.328], [9.939, 3.155, 21.8], [8.528, 1.412, 21.312], [2.328, 5.019, 16.155], [3.394, 1.52, 19.26], [8.621, 2.778, 16.88], [9.244, 5.448, 17.377], [4.868, 3.736, 13.069], [2.025, 8.402, 22.906], [4.474, 10.106, 19.652], [2.854, 4.856, 19.311], [4.687, 6.656, 21.795], [5.801, 4.906, 21.506], [7.272, 8.405, 22.898], [5.27, 10.27, 15.53], [3.419, 2.464, 13.577], [3.278, 1.406, 21.318], [2.583, 5.418, 11.972], [6.125, 6.656, 23.321], [3.318, 10.158, 23.275], [8.182, 8.348, 19.164], [3.276, 8.41, 21.318], [0.326, 6.862, 17.982], [7.274, 1.406, 22.895], [0.553, 1.405, 21.514], [9.94, 10.153, 21.799], [6.476, 5.338, 16.795], [8.345, 4.974, 19.163], [4.343, 3.225, 19.704], [4.687, 3.155, 21.796], [2.947, 0.961, 14.903], [6.397, 5.757, 13.254], [9.699, 3.271, 19.441], [0.551, 4.906, 21.518], [0.878, 6.653, 23.336], [3.321, 6.656, 23.272], [9.9, 9.739, 19.633], [6.126, 10.156, 23.323], [0.704, 3.55, 16.299], [9.233, 8.092, 17.482], [8.522, 4.911, 21.313], [3.274, 4.91, 21.316], [8.566, 6.655, 23.277], [6.602, 1.403, 17.471], [0.553, 8.4, 21.517], [2.913, 8.603, 19.222], [4.687, 10.156, 21.8], [5.321, 6.593, 17.914], [7.355, 3.458, 14.777], [5.803, 8.407, 21.506], [7.997, 6.917, 16.126], [6.541, 9.843, 13.663], [6.57, 4.003, 13.276], [0.436, 3.12, 18.053], [2.731, 8.21, 15.466], [4.115, 5.818, 13.32], [7.526, 8.171, 14.507], [1.893, 6.902, 19.343], [2.739, 4.171, 14.481], [1.291, 6.757, 16.128], [8.08, 6.897, 12.934], [3.815, 5.026, 17.577], [5.687, 9.996, 17.778], [7.457, 10.221, 19.08], [1.966, 2.832, 18.926], [5.956, 10.395, 10.71], [6.626, 8.125, 17.471], [9.644, 6.69, 19.702], [4.682, 0.875, 12.734], [9.006, 5.726, 14.532]]}, "run_times": ["melt and quench of 2 cells with the learned potential PET-MAD, 64 runs (164 atoms): 2,341 to 5,345 s each on 4 vCPUs (AMD EPYC, Intel Xeon).", "r²SCAN relaxation, 128 runs (164 atoms): 129 to 1,800 s each on 16 vCPUs (AMD EPYC, Intel Xeon).", "HSE06 single point, 4 runs (164 atoms): 453 to 1,175 s each on 16 vCPUs (AMD EPYC, Intel Xeon)."]}